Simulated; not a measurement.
{"material": "amorphous SiO₂/largely crystalline HfO₂ with an oxide layer of 75% Be and 25% Ce", "family": "dipole layers between amorphous silica and largely crystalline hafnia", "design": {"dopant": "Be", "codopant": "Ce", "share": 25}, "added_cations_1e14_per_cm2": {"Be": 5.44, "Ce": 1.81}, "method": "Learned potentials made this structure. NEP89 quenched the two films, and PET-MAD relaxed them, and then, with every mass set to 25 u, melted the middle of the stack at 5000 K, held it at 3200 K for 4.5 ps, cooled it to 1400 K in 9 ps and then to 100 K, and relaxed it. r²SCAN at 500 eV (PAW, Γ point, dipole correction) then relaxed it for up to 12 steps, towards 0.12 eV/Å. Atoms tagged 0 stayed where the potentials put them, and those tagged 2 moved as one body. The undoped stacks' and crystalline oxides' values were calculated beforehand in the DFT code, with the same PAW files. A threshold shift is the vacuum step of a blank, which is the same stack with a layer of HfO₂, less this stack's.", "check_against_measurements": "This method missed its check: for six elements, differences between mean shifts were 0.32 V off, where 0.25 was allowed and predicting no change gives 0.44. That supports a large change's direction, and not its size. The other quantities are unchecked. No measured shift was compared for Be. No measured shift was compared for Ce.", "limits": "There is no silicon channel, gate metal or fixed charge, and the layer was put at the interface by hand. The potentials have no explicit long-range electrostatics. PET-MAD's energies favour large dipoles more than r²SCAN's do, so it probably exaggerates differences between layers. The slab's free faces can set its gap. The melt's height is fixed by an assumed volume for each oxide, which the added thickness mostly repeats.", "note": "This is one small glass. Its step scatters from glass to glass by 0.6 to 1.2 V, depending on the layer, so only the mean of many is a prediction. A state's shares are as the DFT code divides it among the atoms, and another division would give other shares.", "zero_of_the_shifts": "The blank only adds HfO₂ to HfO₂, which should shift nothing, yet its vacuum step lies 0.26 ± 0.05 V from that of the stack with no layer, for an unknown cause. So the zero of these shifts is unsure by about that much, and those from the blank were mostly more negative than the measured ones. This layer's mean shift is negative from the blank and positive from the stack with no layer, so the calculation doesn't show which way it moves a threshold.", "threshold_shift_of_all_cells_V": {"mean": -0.1, "standard_error": 0.067, "cells": 124, "mean_from_the_stack_with_no_layer": 0.153}, "r2SCAN": {"vacuum_step_hafnia_less_silica_eV": -1.753, "slab_gap_eV": 1.594, "highest_filled_state_shares": {"O": 0.93, "Si": 0.0, "Hf": 0.03, "Be": 0.03, "Ce": 0.01}, "lowest_empty_state_shares": {"O": 0.04, "Si": 0.0, "Hf": 0.0, "Be": 0.0, "Ce": 0.96}, "threshold_shift_V": -0.142, "largest_force_left_eV_per_angstrom": 0.092, "dopants": {"Be": {"effective_coordination_number": 3.44, "oxygen_bond_angstrom": 1.596, "share_of_its_oxygens_on_Si": 0.25, "share_of_its_oxygens_on_Hf": 0.75}, "Ce": {"effective_coordination_number": 5.1, "oxygen_bond_angstrom": 2.262, "share_of_its_oxygens_on_Si": 0.62, "share_of_its_oxygens_on_Hf": 0.62}}, "Si_O_Si_bridges": 42, "oxygens_on_one_Si": 12, "O_O_bonds": 0}, "structure_from_the_learned_potentials": {"cell_angstrom": [10.5, 10.5, 28.0], "elements": "O O O O Si Si O Si Si Si Si O O Si O O O O Si O O O Si O O O Si Si O Si Si Si Si O O O O Si O O O Si O Si O O O O Si O O O O O O Si Si O Si O O O O O Si O O O O Si O O Hf O O O O O O O O O O O O O O Hf O Hf O Hf O O Hf O O O O O Hf Hf O Hf O O O O O Hf O Hf Hf Hf O Hf O Hf O Hf O O O O O O Hf Hf Hf O Hf O O O Hf Hf Hf O O O O Hf Hf O O O Be O Ce O O O Be Be Be Be O O Be O Ce O", "tags": "111001101011111101001001001001000101011101111011100000110100111010100101112111121122211222112212121121212222222112221212121211122212112121121112111111111111111111", "positions_angstrom": [[1.921, 2.123, 8.486], [5.942, 7.957, 17.213], [5.262, 4.688, 14.179], [1.158, 9.436, 7.222], [10.282, 9.322, 8.028], [7.372, 6.511, 12.293], [4.894, 8.694, 14.855], [3.871, 9.848, 6.536], [4.77, 3.756, 12.973], [7.702, 5.45, 6.487], [3.0, 0.818, 8.897], [4.157, 6.939, 10.832], [1.712, 3.341, 10.703], [8.91, 1.228, 15.388], [1.982, 8.356, 11.076], [0.518, 8.084, 13.534], [6.388, 6.367, 6.288], [7.479, 2.216, 12.483], [8.786, 3.986, 8.88], [4.925, 8.612, 6.366], [10.388, 4.164, 9.094], [4.45, 1.598, 8.857], [5.206, 7.167, 7.049], [0.886, 3.225, 13.225], [5.641, 7.363, 8.614], [8.546, 9.056, 5.448], [3.327, 7.866, 11.843], [4.771, 2.083, 7.344], [7.656, 3.997, 5.753], [1.427, 3.612, 9.144], [1.164, 9.407, 5.61], [3.706, 4.853, 7.944], [9.131, 0.048, 5.851], [4.836, 5.01, 9.156], [3.899, 6.18, 7.008], [5.676, 3.872, 11.622], [9.299, 10.493, 7.48], [7.296, 3.651, 11.691], [6.031, 0.002, 13.504], [8.63, 7.428, 12.639], [9.624, 7.906, 7.567], [1.238, 9.752, 10.737], [2.867, 7.071, 13.193], [6.52, 1.553, 13.635], [3.351, 0.284, 14.274], [0.422, 7.996, 5.202], [2.42, 0.28, 10.268], [6.697, 6.46, 10.801], [5.351, 6.401, 9.884], [3.931, 3.467, 7.112], [6.352, 2.299, 7.212], [4.395, 0.877, 6.301], [0.125, 0.099, 5.144], [2.744, 9.601, 5.351], [8.027, 3.605, 10.252], [1.706, 4.077, 12.121], [9.46, 7.758, 5.932], [0.608, 0.012, 11.996], [7.792, 2.586, 6.558], [8.871, 6.288, 5.711], [7.817, 4.935, 12.539], [5.083, 2.284, 13.595], [9.383, 0.064, 14.397], [8.246, 1.367, 5.569], [4.517, 9.84, 13.747], [8.867, 2.793, 7.769], [3.245, 4.038, 12.642], [2.251, 5.004, 8.643], [7.91, 5.144, 8.093], [1.276, 6.662, 13.299], [3.472, 9.816, 8.124], [0.114, 9.482, 9.592], [1.11, 3.868, 15.23], [0.766, 7.653, 17.114], [1.459, 9.458, 22.853], [2.542, 4.06, 18.009], [8.554, 7.721, 17.233], [10.028, 2.372, 15.326], [5.643, 5.853, 18.682], [6.701, 5.96, 22.856], [3.173, 9.386, 19.169], [3.12, 2.17, 19.254], [1.773, 7.708, 21.036], [9.516, 9.463, 22.803], [9.513, 5.967, 22.81], [5.269, 3.779, 16.835], [0.277, 4.644, 16.909], [5.554, 0.71, 22.424], [4.304, 4.217, 20.843], [8.146, 5.963, 21.334], [7.472, 8.934, 15.292], [4.606, 7.72, 18.798], [4.303, 0.71, 20.838], [7.029, 4.212, 21.04], [7.154, 6.126, 17.22], [7.028, 0.711, 21.04], [3.172, 6.141, 19.149], [4.259, 5.97, 22.801], [8.42, 6.024, 19.119], [3.42, 0.376, 17.084], [5.557, 4.212, 22.428], [4.57, 0.634, 18.731], [7.027, 7.712, 21.042], [4.409, 4.184, 18.724], [1.776, 0.71, 21.036], [9.556, 0.712, 20.85], [9.515, 2.461, 22.805], [6.702, 9.462, 22.856], [1.774, 4.214, 21.03], [2.891, 9.459, 21.32], [4.26, 9.463, 22.793], [9.754, 0.815, 18.791], [2.003, 9.333, 17.355], [0.311, 0.71, 22.431], [9.555, 4.214, 20.851], [5.553, 7.711, 22.428], [8.046, 4.229, 17.315], [0.312, 4.21, 22.431], [1.159, 5.606, 12.021], [0.309, 7.709, 22.434], [0.46, 9.677, 18.652], [1.458, 5.956, 22.854], [8.436, 9.561, 19.119], [1.458, 2.464, 22.847], [7.371, 1.808, 15.055], [5.638, 2.507, 19.006], [6.828, 2.581, 17.416], [2.894, 5.961, 21.323], [8.143, 9.462, 21.332], [4.261, 2.462, 22.792], [9.666, 4.306, 18.611], [6.702, 2.461, 22.852], [6.276, 7.06, 13.422], [3.386, 7.722, 17.04], [8.146, 2.461, 21.33], [9.9, 7.682, 18.731], [2.893, 2.463, 21.318], [6.086, 0.694, 17.216], [8.365, 2.408, 19.109], [9.556, 7.708, 20.85], [0.444, 5.945, 19.004], [1.929, 5.941, 17.432], [7.197, 9.498, 17.435], [4.303, 7.71, 20.84], [7.727, 6.066, 15.273], [0.436, 2.452, 18.627], [2.98, 0.936, 15.701], [8.7, 0.723, 16.966], [0.941, 0.786, 13.902], [5.747, 9.482, 19.055], [1.288, 10.276, 15.788], [4.177, 9.162, 12.321], [4.708, 7.64, 16.061], [1.938, 2.771, 18.494], [6.378, 8.373, 14.38], [6.207, 5.919, 14.599], [0.609, 5.81, 14.513], [2.832, 5.033, 15.748], [4.459, 4.84, 15.635], [2.228, 2.245, 15.423], [9.258, 7.704, 14.721], [5.284, 6.186, 15.904]]}, "structure_after_r2SCAN": {"cell_angstrom": [10.5, 10.5, 28.0], "elements": "O O O O Si Si O Si Si Si Si O O Si O O O O Si O O O Si O O O Si Si O Si Si Si Si O O O O Si O O O Si O Si O O O O Si O O O O O O Si Si O Si O O O O O Si O O O O Si O O Hf O O O O O O O O O O O O O O Hf O Hf O Hf O O Hf O O O O O Hf Hf O Hf O O O O O Hf O Hf Hf Hf O Hf O Hf O Hf O O O O O O Hf Hf Hf O Hf O O O Hf Hf Hf O O O O Hf Hf O O O Be O Ce O O O Be Be Be Be O O Be O Ce O", "tags": "111001101011111101001001001001000101011101111011100000110100111010100101112111121122211222112212121121212222222112221212121211122212112121121112111111111111111111", "positions_angstrom": [[1.92, 2.111, 8.474], [5.898, 7.777, 17.212], [5.264, 4.509, 14.169], [1.158, 9.436, 7.222], [10.282, 9.322, 8.028], [7.372, 6.366, 12.288], [4.871, 8.523, 14.855], [3.871, 9.848, 6.536], [4.742, 3.621, 12.945], [7.702, 5.45, 6.487], [2.999, 0.814, 8.891], [4.175, 6.858, 10.83], [1.707, 3.284, 10.686], [8.854, 1.073, 15.375], [1.986, 8.274, 11.025], [0.512, 7.949, 13.572], [6.388, 6.367, 6.288], [7.428, 2.076, 12.448], [8.786, 3.986, 8.88], [4.925, 8.612, 6.366], [10.386, 4.16, 9.104], [4.45, 1.598, 8.857], [5.206, 7.167, 7.049], [0.892, 3.056, 13.223], [5.641, 7.363, 8.614], [8.546, 9.056, 5.448], [3.305, 7.761, 11.821], [4.771, 2.083, 7.344], [7.656, 3.997, 5.753], [1.426, 3.602, 9.134], [1.164, 9.407, 5.61], [3.706, 4.853, 7.944], [9.131, 0.048, 5.851], [4.858, 4.986, 9.13], [3.899, 6.18, 7.008], [5.634, 3.742, 11.585], [9.299, 10.493, 7.48], [7.253, 3.518, 11.657], [5.994, -0.143, 13.516], [8.656, 7.244, 12.646], [9.624, 7.906, 7.567], [1.259, 9.685, 10.71], [2.845, 6.94, 13.154], [6.472, 1.413, 13.604], [3.314, 0.115, 14.322], [0.422, 7.996, 5.202], [2.414, 0.248, 10.257], [6.714, 6.374, 10.791], [5.371, 6.367, 9.865], [3.931, 3.467, 7.112], [6.352, 2.299, 7.212], [4.395, 0.877, 6.301], [0.125, 0.099, 5.144], [2.744, 9.601, 5.351], [8.011, 3.542, 10.231], [1.682, 3.958, 12.13], [9.46, 7.758, 5.932], [0.616, -0.119, 12.0], [7.792, 2.586, 6.558], [8.871, 6.288, 5.711], [7.772, 4.784, 12.534], [5.027, 2.128, 13.533], [9.34, -0.087, 14.385], [8.246, 1.367, 5.569], [4.484, 9.692, 13.772], [8.867, 2.793, 7.769], [3.218, 3.951, 12.656], [2.251, 5.004, 8.643], [7.91, 5.144, 8.093], [1.265, 6.528, 13.322], [3.472, 9.816, 8.124], [0.112, 9.452, 9.59], [1.073, 3.691, 15.237], [0.726, 7.459, 17.152], [1.427, 9.246, 22.859], [2.483, 3.867, 18.04], [8.509, 7.526, 17.245], [9.963, 2.225, 15.304], [5.592, 5.658, 18.667], [6.669, 5.748, 22.862], [3.137, 9.173, 19.179], [3.076, 1.959, 19.256], [1.741, 7.496, 21.042], [9.485, 9.251, 22.809], [9.481, 5.755, 22.817], [5.233, 3.601, 16.838], [0.227, 4.46, 16.908], [5.522, 0.498, 22.43], [4.272, 4.005, 20.849], [8.114, 5.752, 21.34], [7.446, 8.767, 15.303], [4.567, 7.523, 18.801], [4.272, 0.498, 20.844], [6.997, 4.0, 21.046], [7.118, 5.929, 17.211], [6.996, 0.5, 21.046], [3.131, 5.947, 19.152], [4.228, 5.758, 22.807], [8.38, 5.827, 19.121], [3.382, 0.18, 17.107], [5.526, 4.0, 22.434], [4.537, 0.438, 18.74], [6.996, 7.5, 21.048], [4.362, 3.987, 18.721], [1.745, 0.498, 21.042], [9.524, 0.5, 20.856], [9.483, 2.25, 22.811], [6.67, 9.25, 22.862], [1.742, 4.002, 21.036], [2.86, 9.248, 21.326], [4.228, 9.251, 22.799], [9.708, 0.615, 18.795], [1.959, 9.136, 17.38], [0.279, 0.498, 22.437], [9.523, 4.002, 20.857], [5.521, 7.499, 22.434], [8.006, 4.033, 17.334], [0.28, 3.999, 22.438], [1.092, 5.474, 12.057], [0.277, 7.497, 22.44], [0.425, 9.492, 18.672], [1.426, 5.745, 22.86], [8.402, 9.36, 19.123], [1.426, 2.252, 22.853], [7.315, 1.651, 15.033], [5.596, 2.324, 19.018], [6.788, 2.394, 17.438], [2.862, 5.75, 21.329], [8.112, 9.25, 21.338], [4.229, 2.25, 22.798], [9.637, 4.105, 18.614], [6.67, 2.249, 22.858], [6.282, 6.913, 13.424], [3.352, 7.53, 17.036], [8.114, 2.249, 21.336], [9.852, 7.48, 18.743], [2.861, 2.251, 21.324], [6.056, 0.508, 17.241], [8.321, 2.195, 19.117], [9.524, 7.497, 20.856], [0.399, 5.738, 19.017], [1.89, 5.75, 17.442], [7.154, 9.306, 17.45], [4.271, 7.498, 20.846], [7.7, 5.873, 15.276], [0.399, 2.245, 18.625], [2.892, 0.734, 15.744], [8.661, 0.549, 16.946], [0.907, 0.612, 13.916], [5.713, 9.282, 19.067], [1.245, 10.09, 15.826], [4.132, 9.056, 12.332], [4.677, 7.463, 16.072], [1.898, 2.56, 18.491], [6.352, 8.195, 14.398], [6.187, 5.748, 14.588], [0.643, 5.675, 14.56], [2.822, 4.843, 15.775], [4.44, 4.665, 15.638], [2.168, 2.064, 15.481], [9.233, 7.555, 14.731], [5.256, 6.018, 15.882]]}, "run_times": ["melt and quench of 2 cells with the learned potential PET-MAD, 64 runs (162 atoms): 1,854 to 4,591 s each on 4 vCPUs (AMD EPYC, Intel Xeon).", "r²SCAN relaxation, 128 runs (162 atoms): 320 to 6,192 s each on 16 vCPUs (AMD EPYC, Intel Xeon).", "HSE06 single point, 4 runs (162 atoms): 455 to 1,738 s each on 16 vCPUs (AMD EPYC, Intel Xeon)."]}